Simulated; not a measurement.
{"formula": "SrPt2AlSn", "space_group": "P2_1/m", "property": "Mössbauer parameters", "of": {"nucleus": "119Sn"}, "method": {"name": "r²SCAN", "program": "dft", "known_error": "In our tests its isomer shifts missed 27 measured ones by 0.12 mm/s on average, and its splittings were typically a quarter off, and too large for tin(II)."}, "notes": ["The parameters are for atoms at rest. Velocities are for the γ ray of 23.87 keV. The splitting has the sign of eQVzz, for the excited level's tabulated quadrupole moment Q of −132 mb (Stone, IAEA, INDC(NDS)-0833, 2021).", "The isomer shift is against CaSnO₃ or SnO₂, from the density at the nucleus by a straight line that is fitted to the measured shifts of 27 sites. How well it ranks similar crystals hasn't been tested.", "Spin–orbit coupling is left out, which can move the gradients at and beside Pt and Sn. In our tests it moved some heavy elements' by next to nothing, and Bi's in Bi₂Se₃ by over half."], "values": {"sites": {"Sn": {"isomer_shift_mm_per_s": 1.69, "quadrupole_splitting_mm_per_s": -0.12, "Vzz_1e21_V_per_m2": 1.45, "asymmetry": 0.21, "Vzz_axis": "towards a neighbouring Pt"}}}, "structure": {"cell": {"a": 4.549, "b": 4.493, "c": 10.579, "beta": 91.43}, "sites": [["Sr", "2e", 0.2372, 0.25, 0.2522], ["Pt", "2e", 0.2588, 0.25, 0.6129], ["Pt", "2e", 0.7892, 0.25, 0.0007], ["Al", "2e", 0.7527, 0.25, 0.5003], ["Sn", "2e", 0.2818, 0.25, 0.8683]], "relaxed_in": "r²SCAN", "starting_structure": "a calculated one from the Open Quantum Materials Database"}, "ground_state": {"method": "r²SCAN", "program": "dft", "energy_above_hull_meV_per_atom": 76, "magnetic_order": "none"}, "notes_on_the_results": {"notes": ["At Sn, a coarser mesh of k-points changes the quadrupole splitting by 0.01 mm/s.", "By Löwdin's projections, Sn's valence shell holds 1.36 s and 2.78 p electrons, of which the p orbital along the axis of Vzz holds 0.92 electrons, and the two across it 0.93 each on average. These counts move charge from anions to cations, so they compare only between sites with like neighbours, and to about 0.03 electron. In our tests an imbalance of under 0.2 electron followed the gradient poorly. In a few test crystals an s electron was worth about +3.6 mm/s of shift, and a p electron −0.4."]}, "run_times": {"this_property": ["r²SCAN single point with electric field gradients, 2 runs (10 atoms): 41 s (864 k-points) and 54 s (1,872 k-points) on 16 vCPUs (Intel Xeon).", "r²SCAN single point (10 atoms, 432 k-points): 22 s on 16 vCPUs (Intel Xeon).", "Together these used 31 vCPU-minutes."]}}